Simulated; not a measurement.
{"material": "amorphous As₁₅Se₆₁Te₂₄", "family": "infrared chalcogenide glasses", "design": {"base": "Se", "second": "Te", "second_percent": 24, "third": "As", "third_percent": 15, "fourth": null, "fourth_percent": 0}, "nominal_atomic_percent": {"As": 15.0, "Se": 61.0, "Te": 24.0}, "method": "One cell of this glass, which learned potentials quenched from the melt and DFT then relaxed. One cell's values scatter about the glass's. The melts were cooled under a load, which was chosen to bring six trial glasses near their measured densities. So fast a quench leaves more disorder than a real glass has, and the composition may really crystallise or unmix. VASP then calculated the cells in r²SCAN+rVV10 at one k-point, without spin. A cell counts as relaxed if no force is over 0.15 eV/Å. A learned potential proposes how the ions follow a strain or a field, and directions in which it slides are pinned. That can leave one cell's modulus a fifth too high. The moduli are Voigt's averages, an upper bound. Neighbours are counted within 0.4 Å of the sum of their covalent radii but not across four-membered rings, and their means are over the atoms. The mean bond length averages each kind of bond's median. The formation energy is from the elements' crystals and molecules, whose runs had their own cutoff and k-meshes, with no correction. The electrons' responses are plain r²SCAN's. The spectrum is of independent electrons on a finer mesh, with the empty bands raised by HSE06's shift. Tauc's line is fitted where α is 100,000 to 400,000 per cm. The index is at 1550 nm, from that spectrum alone. The index leaves out the defects' absorption, below the Tauc gap or under 0.25 eV in r²SCAN. A nearly gapless cell's index can be a fifth from the others'.", "check_against_measurements": {"summary": "Against measurements on chalcogenide films and glasses, this method's mean error, and its root-mean-square error in a change, were: density 3% low and 4% (32 cases, and 1 with no value); Young's modulus 14% low and 20% (32 cases); index 7% high and 11% (18 cases); dielectric constant κ 4% high and 24% (8 cases, and 2 with no value); Tauc gap 22% low and 29% (27 cases). Over amorphous materials of all sorts, they were 1% high and 2% for 50 bond lengths, and 1% high and 13% for 53 coordination numbers. Between like materials the Tauc gap did no better than predicting no change. There were too few cases to judge dielectric constant κ. No formation energy or thermal conductivity was compared.", "properties": {"density": {"bar": "met", "least_change_taken_as_resolved": "10%"}, "Young's modulus": {"bar": "missed, with an error in a change of 20%, against a bar of 13% and 44% for predicting no change", "least_change_taken_as_resolved": "22%"}, "refractive index": {"bar": "missed, with an error in a change of 11%, against a bar of 3.5% and 22% for predicting no change", "least_change_taken_as_resolved": "13%"}, "mean bond length": {"bar": "missed, with an error in a change of 2.7% among films, against a bar of 2% and 22% for predicting no change", "least_change_taken_as_resolved": "4%"}, "mean coordination number": {"bar": "missed, with an error in a change of 13% (15% among films), against a bar of 10% and 69% for predicting no change", "least_change_taken_as_resolved": "17%"}}, "failed": {"Tauc gap, between like materials": "an error in a change of 29%, against a bar of 9% and 24% for predicting no change"}}, "atoms_in_the_cell": {"As": 14, "Se": 59, "Te": 23}, "density_g_per_cm3": 4.651, "mean_coordination": 2.312, "mean_bond_length_angstrom": 2.52, "formation_energy_ev_per_atom": 0.058, "failures": ["It gave no elastic constants. They came out unstable, which this method's noise can cause."], "structure_from_the_learned_potential": {"cubic_cell_side_angstrom": 14.399, "positions_angstrom": {"As": [[12.108, 0.739, 4.686], [13.811, 10.552, 11.863], [4.842, 11.145, 1.691], [1.82, 10.21, 2.343], [0.755, 13.981, 9.45], [8.765, 0.718, 14.294], [7.414, 8.739, 12.732], [8.552, 12.482, 10.537], [2.49, 8.741, 8.601], [3.408, 5.446, 8.552], [13.722, 7.667, 2.892], [13.809, 12.624, 0.642], [9.185, 1.659, 11.265], [3.757, 10.258, 5.509]], "Se": [[4.447, 4.481, 0.045], [3.249, 14.342, 0.764], [8.286, 8.914, 10.438], [2.223, 14.332, 7.663], [10.056, 2.677, 0.337], [3.929, 2.148, 5.859], [13.615, 13.933, 6.127], [14.187, 12.793, 12.566], [5.092, 5.992, 12.706], [3.224, 10.897, 7.761], [9.584, 13.087, 6.08], [6.852, 8.623, 6.714], [1.926, 3.834, 7.445], [1.122, 8.668, 4.106], [10.925, 11.237, 6.435], [0.319, 7.356, 11.319], [4.87, 9.117, 0.353], [3.526, 12.48, 4.576], [1.107, 2.21, 13.244], [3.764, 8.107, 10.445], [4.969, 10.938, 11.766], [0.788, 6.652, 13.537], [10.33, 14.389, 12.607], [7.191, 1.643, 12.691], [11.508, 12.572, 0.908], [5.647, 4.777, 7.944], [8.492, 12.644, 4.02], [8.547, 0.236, 9.46], [13.647, 1.267, 2.894], [8.193, 5.321, 5.141], [13.57, 1.958, 11.848], [4.226, 7.672, 2.115], [0.184, 1.958, 9.778], [2.483, 13.565, 11.069], [5.584, 0.404, 5.954], [14.256, 10.988, 9.538], [13.003, 5.925, 14.042], [6.737, 12.556, 1.004], [7.385, 11.827, 8.521], [12.394, 2.76, 6.025], [7.561, 1.548, 5.591], [11.281, 8.433, 8.69], [3.088, 7.146, 6.861], [10.944, 11.998, 9.913], [14.26, 10.224, 0.952], [8.422, 10.61, 13.873], [8.79, 6.933, 13.531], [5.894, 3.362, 10.001], [13.877, 5.241, 10.475], [11.908, 9.138, 3.622], [13.532, 5.965, 4.555], [9.192, 3.023, 7.888], [11.339, 10.669, 11.798], [11.331, 2.021, 7.954], [1.415, 12.299, 3.516], [6.174, 10.385, 5.311], [3.943, 2.278, 10.654], [10.292, 5.202, 10.602], [3.282, 12.087, 0.11]], "Te": [[6.025, 5.743, 1.773], [13.92, 8.634, 8.524], [8.518, 0.777, 3.272], [2.536, 4.015, 12.191], [9.672, 5.502, 8.102], [8.31, 8.23, 2.57], [14.228, 5.275, 7.982], [7.483, 5.363, 11.868], [4.422, 13.939, 9.421], [5.918, 9.903, 9.581], [5.856, 13.354, 11.915], [9.971, 7.364, 4.571], [8.62, 3.781, 2.173], [5.664, 0.376, 1.863], [1.488, 1.549, 4.333], [13.361, 3.818, 1.195], [10.279, 9.951, 1.316], [2.34, 3.608, 2.593], [10.893, 7.8, 11.13], [13.111, 11.62, 5.09], [5.918, 6.499, 5.523], [11.595, 4.983, 3.088], [4.907, 3.726, 3.886]]}}, "structure_relaxed_by_dft": {"cubic_cell_side_angstrom": 14.559, "positions_angstrom": {"As": [[12.496, 0.721, 4.759], [13.632, 10.663, 12.345], [4.718, 11.206, 1.545], [1.813, 10.178, 2.605], [0.835, 14.236, 9.323], [9.001, 1.283, 0.161], [7.466, 8.771, 12.654], [8.844, 13.068, 10.71], [2.765, 9.119, 9.148], [3.592, 5.781, 8.703], [13.988, 7.455, 3.136], [13.853, 12.338, 0.988], [9.365, 2.126, 11.658], [3.846, 10.548, 5.837]], "Se": [[4.646, 4.261, 14.256], [2.937, 14.397, 0.589], [8.44, 9.254, 10.461], [2.435, 0.068, 7.654], [10.164, 3.389, 0.387], [4.131, 2.284, 6.1], [13.573, 13.764, 6.307], [14.2, 12.832, 13.163], [4.986, 5.634, 12.349], [3.224, 11.273, 8.071], [9.691, 13.145, 5.873], [6.943, 8.942, 6.77], [2.043, 4.299, 7.536], [1.089, 8.667, 4.387], [10.751, 11.147, 6.172], [0.631, 7.021, 11.621], [4.57, 9.266, 0.032], [3.552, 12.61, 4.616], [13.725, 2.192, 13.146], [4.434, 8.39, 10.659], [5.043, 11.395, 11.879], [1.034, 5.707, 13.685], [10.536, 0.482, 13.023], [7.35, 1.975, 13.098], [11.484, 12.196, 1.286], [5.687, 5.173, 7.599], [8.56, 12.976, 3.729], [8.878, 0.753, 9.769], [14.215, 0.921, 3.055], [7.797, 5.515, 4.981], [13.03, 2.087, 10.778], [3.761, 7.722, 1.64], [0.451, 2.027, 9.6], [2.446, 13.922, 11.181], [5.588, 0.35, 6.338], [14.496, 11.113, 10.165], [13.418, 5.544, 14.45], [6.518, 12.79, 0.921], [7.521, 12.511, 8.78], [13.222, 2.469, 6.261], [7.635, 1.376, 6.012], [11.79, 8.727, 8.894], [3.04, 7.626, 7.255], [11.075, 12.228, 9.978], [14.47, 9.999, 1.099], [8.412, 10.302, 14.255], [8.635, 6.768, 13.243], [6.242, 3.377, 9.361], [14.005, 5.149, 10.609], [12.066, 8.887, 3.69], [13.8, 5.736, 4.785], [9.77, 3.642, 7.139], [11.228, 10.94, 11.936], [11.438, 2.071, 7.738], [1.367, 12.28, 3.766], [6.24, 10.828, 5.551], [4.395, 2.545, 10.499], [10.359, 5.452, 10.335], [3.05, 12.098, 0.05]], "Te": [[5.564, 5.851, 1.487], [14.438, 8.759, 9.104], [8.229, 0.936, 3.546], [1.483, 2.987, 13.146], [10.772, 5.906, 7.855], [8.902, 7.316, 1.95], [14.342, 5.407, 8.12], [7.373, 5.325, 11.375], [4.496, 0.003, 9.841], [6.154, 10.418, 9.714], [5.93, 13.764, 12.264], [10.02, 7.393, 4.511], [8.622, 4.442, 2.226], [5.223, 0.328, 1.796], [1.814, 1.431, 4.703], [13.793, 3.413, 1.648], [10.622, 9.684, 1.06], [2.936, 2.707, 2.451], [10.981, 7.963, 11.167], [13.211, 11.455, 5.307], [5.802, 7.038, 5.459], [11.986, 4.625, 3.33], [4.979, 3.75, 4.064]]}}, "run_times": ["melt and quench on a learned NEP in LAMMPS, and an anneal on PET-MAD-S 1.6, 6 runs (96 to 104 atoms): 1,261 to 1,412 s each on 4 vCPUs (AMD EPYC).", "r²SCAN+rVV10 relaxation in VASP, 6 runs (96 to 104 atoms): 719 to 4,360 s each on 16 vCPUs (AMD EPYC, Intel Xeon).", "r²SCAN response to a field in VASP, with no result, 2 runs: 89 to 119 s each on 16 vCPUs (AMD EPYC).", "r²SCAN+rVV10 elastic constants in VASP, 5 runs (96 to 104 atoms): 1,125 to 2,916 s each on 16 vCPUs (AMD EPYC).", "HSE06 levels in VASP, 4 runs (96 to 104 atoms): 233 to 323 s each on 16 vCPUs (AMD EPYC, Intel Xeon).", "r²SCAN optical spectrum in VASP, 4 runs (96 to 104 atoms): 475 to 820 s each on 16 vCPUs (AMD EPYC, Intel Xeon).", "r²SCAN response to a field in VASP, 2 runs (104 atoms): 4,273 to 4,569 s each on 16 vCPUs (AMD EPYC).", "r²SCAN+rVV10 force constants in VASP, 2 runs (104 atoms): 913 to 1,008 s each on 16 vCPUs (AMD EPYC).", "r²SCAN+rVV10 elastic constants in VASP, with no result: 1,107 s on 16 vCPUs (AMD EPYC)."]}